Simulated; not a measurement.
{"formula": "Eu3S4", "space_group": "I-43d", "property": "relaxed structure and ground state", "method": {"name": "r²SCAN+D3", "program": "dft", "in_general": "The crystal is relaxed with density functional theory in a plane-wave PAW code, using r²SCAN+D3, with spin. That is r²SCAN, a meta-GGA functional, with the D3(BJ) correction for dispersion forces. DFT starts from a learned potential's guess (PET-MAD or PET-OMat) where that lies near the starting structure, and from the starting structure too where the guess goes far. A few collinear magnetic orders are tried wherever a moment survives, and the relaxation keeps the starting symmetry unless such an order lowers it. All this is at 0 K, for perfectly ordered crystals, without zero-point energy, spin–orbit coupling or a Hubbard U. D3 adds an attraction between pairs of atoms, whose strength goes by their elements and their numbers of neighbours. It is used with Becke–Johnson damping and without its three-body term. D4 has one, but its pair terms differ too, since they depend on charges and have other fitted numbers. In the binding between layers, chains or molecules, that difference outweighed the triples in about half of 38 crystals that we compared. For some elements the pairs' strength can change abruptly with the number of neighbours, which put steps of up to 75 meV per atom in the energies of their measured crystals as we scaled the cells. Such steps turned up with Cr, Mn, Fe, Co, Ni, Ge, Mo, Tc, Ru, Pd, In, Sn, W, Re, Tl and Pb, though seldom with some of them.", "caveats": ["r²SCAN can make the volume of a compound of divalent Eu 5% too small. It also binds trivalent Eu too weakly, by about 0.6 eV for each Eu atom beyond its usual error, in our test against measurement.", "The ground state's runs didn't search the filling of the open d or f shell, so a state of lower energy, perhaps with a gap, may have been missed."]}, "notes": ["r²SCAN can make the volume of a compound of divalent Eu 5% too small. It also binds trivalent Eu too weakly, by about 0.6 eV for each Eu atom beyond its usual error, in our test against measurement."], "structure": {"cell": {"a": 8.522}, "sites": [["Eu", "12a", 0.375, 0, 0.25], ["S", "16c", 0.0729, 0.0729, 0.0729]], "relaxed_in": "r²SCAN+D3", "starting_structure": "a measured one from the Crystallography Open Database", "before_relaxation": {"space_group": "I-43d", "cell": {"a": 8.527}, "sites": [["Eu", "12a", 0.375, 0, 0.25], ["S", "16c", 0.0721, 0.0721, 0.0721]]}}, "values": {"volume_Å3_per_atom": 22.1, "density_g_per_cm3": 6.27, "formation_energy_eV_per_atom": -2.251, "band_gap_eV": 0.0, "magnetic_order": "ferromagnetic", "net_spin_moment_μB_per_formula_unit": 19.0, "largest_atomic_spin_moment_μB": 6.47}, "measured": ["Measured at an unlisted temperature: a = 8.527 Å (Palazzi and Jaulmes, Materials Research Bulletin 13, 1153, 1978; COD 1525042). The relaxed volume is 0.2% smaller. In the measured cell, the relaxed fractional coordinates put every atom within 0.02 Å of its measured place."], "notes_on_the_results": {"notes": ["Relaxed Eu₃S₄: space group I-43d, 14 atoms in the primitive cell, 22.10 Å³ per atom, 6.27 g/cm³", "Neighbours: Eu has 8 S (4 at 2.86 and 4 at 3.05 Å). S has 6 Eu (3 at 2.86 and 3 at 3.05 Å). The shortest Eu–Eu distance is 3.99 Å.", "Formation energy: −2.251 eV per atom, from distorted bcc Eu (space group Cmme, antiferromagnetic in r²SCAN+D3) and orthorhombic S₈ (space group Fddd).", "Magnetism: ferromagnetic, with a net moment of 19.00 μB per formula unit (μ₀M = 1.431 T). The pairs that S bridges at over 140° are Eu–S–Eu at 5.83 Å (162°). The moments within atomic spheres, whose radii are about 0.4 of each atom's shortest bond and so grow with it, are Eu 6.47, S −0.18 μB.", "This is the lowest state found from 13 collinear starts. On the structure relaxed from parallel spins, rougher runs with fewer k-points give the states these energies in meV per Eu, by the share of Eu–Eu pairs that are opposed: parallel, 0; half at 3.99 Å, half at 4.76 Å and half at 5.83 Å, +26; half at 3.99 Å, all at 4.76 Å and half at 5.83 Å, +28; 2/3 at 3.99 Å, half at 4.76 Å and 1/3 at 5.83 Å, +29. With each relaxed and with the full k-points, the best other state lies 25 meV per Eu higher. The list leaves out further states, from +36 up.", "Band gap (r²SCAN+D3): none, as the valence and conduction bands overlap, by at least 0.14 eV. The density of states at the Fermi level, averaged over about 0.1 eV, is 1.47 per eV per atom. Its spin polarisation is 100%, in favour of the majority spin. It is a half-metal: the minority spin has a gap of 3.28 eV, with the Fermi level 0.56 eV above the gap's lower edge. But r²SCAN puts europium's filled 4f states too high, which often closes a gap, and makes what is said of the two spins unreliable. The electrons here nearly fill whole bands, so the real crystal may well be a semiconductor."], "on_the_method": {"caveats": ["The density of states at the Fermi level, averaged over about 0.1 eV, is 1.47 per eV per atom. Its spin polarisation is 100%, in favour of the majority spin. It is a half-metal: the minority spin has a gap of 3.28 eV, with the Fermi level 0.56 eV above the gap's lower edge. But r²SCAN puts europium's filled 4f states too high, which often closes a gap, and makes what is said of the two spins unreliable."]}}, "run_times": {"this_calculation": ["r²SCAN+D3 single point, 8 runs (14 atoms, spin-polarised): from 21 s (3×3×3 k-mesh) to 80 s (5×5×5 k-mesh, light settings) on 4 vCPUs (AMD EPYC), summing to 6.0 min.", "r²SCAN+D3 single point (14 atoms, 7×7×7 k-mesh, spin-polarised): 27 s on 16 vCPUs (AMD EPYC).", "r²SCAN+D3 relaxation (14 atoms, 5×5×5 k-mesh, spin-polarised, 4 steps): 65 s on 16 vCPUs (Intel Xeon).", "r²SCAN+D3 single point, 4 runs (spin-polarised): from 14 s (14 atoms, 5×5×5 k-mesh, light settings) to 2.6 min (28 atoms, 128 k-points) on 16 vCPUs, summing to 4.6 min.", "r²SCAN+D3 single point, 6 runs (14 atoms, 32 k-points, spin-polarised, light settings): 14 to 23 s each on 4 vCPUs (AMD EPYC), summing to 1.9 min.", "r²SCAN+D3 relaxation (28 atoms, 128 k-points, spin-polarised, 4 steps): 2.1 min on 16 vCPUs (AMD EPYC).", "r²SCAN+D3 single point with band energies, 3 runs (14 atoms, 7×7×7 k-mesh, spin-polarised): from 24 s (bands at 9 k-points) to 83 s (bands at 47 k-points) on 16 vCPUs, summing to 2.4 min.", "s-dftd3, D3 dispersion energies at several volumes (14 atoms): 1 s on 4 vCPUs (AMD EPYC).", "Together these used 3.4 vCPU-hours."]}}